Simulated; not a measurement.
{"formula": "FeRh2", "space_group": "Cm", "property": "plasma frequency and Fermi velocity", "method": {"name": "r²SCAN", "program": "The DFT code and BoltzTraP2 26.3.1", "known_error": "In our tests on 28 metals, its plasma frequencies missed the measured ones by 13% in the median and were mostly too high, most of all in the magnets Fe and FeSn, at 1.7 and 2.6 times the measured."}, "notes": ["BoltzTraP2 interpolated the bands from 2556 irreducible k-points. The sums over the Fermi surface are at 300 K, without spin–orbit coupling. The plasma frequency is Drude's, unscreened. All electrons are taken to have one mean free path λ, which isn't calculated. Correlations that make electrons heavier are left out.", "These are the figures of the magnetic order that is given, and can change much with that order.", "The remaining notes are on the crystal's structure and ground state.", "r²SCAN puts the magnetic metals Cr, Fe and Co too low in energy beside many of their compounds, so one that has been made can seem unstable, most of all where that element is among its competing phases.", "r²SCAN can give a metal moments that are too large, or that the real one lacks, and can choose the wrong order."], "caution": "The crystal's structure or ground state is in some doubt; see the notes after the results.", "structure": {"cell": {"a": 9.697, "b": 2.696, "c": 6.333, "beta": 104.7}, "sites": [["Fe", "2a", 0, 0, 0], ["Fe", "2a", 0.3301, 0, 0.6748], ["Rh", "2a", 0.049, 0, 0.6208], ["Rh", "2a", 0.3885, 0, 0.2808], ["Rh", "2a", 0.6666, 0, 0.3402], ["Rh", "2a", 0.7249, 0, 0.9459]], "relaxed_in": "r²SCAN", "starting_structure": "a calculated one from the Alexandria database"}, "values": {"plasma_frequency_eV": 4.25, "rms_fermi_velocity_1e5_m_per_s": 3.44, "resistivity_times_mean_free_path_1e-16_ohm_m2": 10.3, "lowest_plasma_frequency_eV": 2.22, "highest_plasma_frequency_eV": 5.82, "resistivity_times_mean_free_path_along_best_axis_1e-16_ohm_m2": 5.7, "resistivity_times_mean_free_path_along_worst_axis_1e-16_ohm_m2": 28.6}, "ground_state": {"method": "r²SCAN", "program": "dft", "energy_above_hull_meV_per_atom": 73, "magnetic_order": "antiferromagnetic"}, "notes_on_the_results": {"notes": ["The plasma frequency is 5.82 eV along b, 3.94 at 25° from the normal to the ab plane and 2.22 at 4° from [10−1], with a root mean square of 4.25. On their own k-mesh, these sums have 0.78 states per eV and atom at the Fermi level.", "The resistivity times λ is 5.70 × 10⁻¹⁶ Ω m² along b, 12.5 at 24° from the normal to the ab plane and 28.6 at 5° from [10−1], with a harmonic mean of 10.3.", "The remaining notes are on the crystal's structure and ground state.", "Another structure of this formula, one from Alexandria in space group Cmmm, lies 13 meV per atom below the crystal."]}, "run_times": {"this_property": ["r²SCAN single point with band energies, 15 runs (12 atoms, 576 k-points, spin-polarised): from 64 s (bands at 311 k-points) to 3.3 min (bands at 365 k-points) on 16 vCPUs (Intel Xeon), summing to 23 min.", "BoltzTraP2, band interpolation and Boltzmann transport, 4 runs (12 atoms, 30 bands): from 8 s (130 irreducible k-points) to 42 s (2,556 irreducible k-points) on 4 vCPUs (AMD EPYC), summing to 75 s.", "Together these used 6.3 vCPU-hours."]}}